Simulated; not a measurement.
{"formula": "C4H13N3NiO6V2", "space_group": "P-1", "property": "electric field gradients and quadrupole couplings", "method": {"name": "r²SCAN+rVV10", "program": "our DFT code", "known_error": "In our tests on 74 crystals, none a known magnet or with a U, 83 quadrupole couplings lay typically 10% from the measured ones, but small ones can be far off, and in four salts with nearly degenerate d orbitals Fe's Mössbauer splittings were mostly 1.6 to 3 times too large."}, "notes": ["The gradients are for atoms at rest. Vzz is the tensor's principal value of largest size. A coupling is the size of eQVzz/h, for the isotope's tabulated quadrupole moment Q (Stone, IAEA, INDC(NDS)-0833, 2021). A site's number counts its element's sites in the structure's order.", "The gradient at Ni is less sure than the known error says. In our repeats of gradients over 0.3 × 10²¹ V/m² that passed our other checks, our DFT code's and VASP's sizes differed by over a quarter at 17 of 48 sites of Ni and 12 of 44 of Ir, against 4% of all others.", "The gradients are those of the magnetic state, whose order, uneven filling of the orbitals or slight distortion can give a site a gradient or an asymmetry that the structure's symmetry forbids. Where it makes a site's atoms differ, the largest is given. An NQR line leaves out the hyperfine field of that order, which would split it.", "Our tests had no ²H, and no ¹⁴N in a molecule. Where water or a CH₃, NH₃ or NH₄ group turns, a measured coupling is an average, and can be far smaller.", "The remaining notes are on the crystal's structure and ground state.", "Without a U, the gap in r²SCAN+rVV10 of a compound with moments on an open d shell can be several times too narrow.", "r²SCAN+rVV10 can choose the wrong magnetic order, or give one to a crystal that really has none."], "caution": "Some of these results are doubtful; see the notes after them.", "structure": {"cell": {"a": 7.232, "b": 7.983, "c": 10.089, "alpha": 102.55, "beta": 102.94, "gamma": 98.07}, "sites": [["N", "2i", 0.1031, 0.1475, 0.3536], ["N", "2i", 0.195, 0.4054, 0.2188], ["N", "2i", 0.332, 0.0484, 0.1804], ["H", "2i", -0.0154, 0.0634, 0.3561], ["H", "2i", 0.0501, 0.6545, 0.6088], ["H", "2i", 0.097, 0.4687, 0.1716], ["H", "2i", 0.1455, 0.3557, 0.5377], ["H", "2i", 0.2138, 0.8407, 0.2495], ["H", "2i", 0.2132, 0.5894, 0.4134], ["H", "2i", 0.2579, 0.0212, 0.4945], ["H", "2i", 0.3225, 0.4401, 0.1955], ["H", "2i", 0.3423, 0.9656, 0.0913], ["H", "2i", 0.3821, 0.4507, 0.4167], ["H", "2i", 0.3982, 0.1958, 0.4585], ["H", "2i", 0.4641, 0.919, 0.3301], ["H", "2i", 0.4489, 0.1493, 0.2131], ["Ni", "2i", 0.0779, 0.1382, 0.1443], ["V", "2i", 0.223, 0.2433, 0.8743], ["V", "2i", 0.3216, 0.6511, 0.8912], ["C", "2i", 0.0996, 0.3291, 0.4228], ["C", "2i", 0.2311, 0.4552, 0.3738], ["C", "2i", 0.2783, 0.0832, 0.411], ["C", "2i", 0.3271, 0.9588, 0.2927], ["O", "2i", 0.0709, 0.1196, 0.9367], ["O", "2i", 0.1884, 0.8024, 0.8815], ["O", "2i", 0.1744, 0.4607, 0.9093], ["O", "2i", 0.1841, 0.1617, 0.7069], ["O", "2i", 0.3937, 0.6015, 0.748], ["O", "2i", 0.4724, 0.2613, 0.9593]], "relaxed_in": "r²SCAN+rVV10", "starting_structure": "a measured one from the Crystallography Open Database"}, "values": {"sites": {"N1": {"Vzz_1e21_V_per_m2": -7.64, "asymmetry": 0.4, "isotope": "14N", "quadrupole_coupling_size_MHz": 3.78, "highest_NQR_line_MHz": 3.21}, "N2": {"Vzz_1e21_V_per_m2": -6.49, "asymmetry": 0.42, "isotope": "14N", "quadrupole_coupling_size_MHz": 3.21, "highest_NQR_line_MHz": 2.74}, "N3": {"Vzz_1e21_V_per_m2": -6.53, "asymmetry": 0.39, "isotope": "14N", "quadrupole_coupling_size_MHz": 3.23, "highest_NQR_line_MHz": 2.74}, "H1": {"Vzz_1e21_V_per_m2": 3.17, "asymmetry": 0.13, "isotope": "2H", "quadrupole_coupling_size_MHz": 0.219, "highest_NQR_line_MHz": 0.172}, "H2": {"Vzz_1e21_V_per_m2": 2.66, "asymmetry": 0.06, "isotope": "2H", "quadrupole_coupling_size_MHz": 0.184, "highest_NQR_line_MHz": 0.14}, "H3": {"Vzz_1e21_V_per_m2": 3.35, "asymmetry": 0.1, "isotope": "2H", "quadrupole_coupling_size_MHz": 0.232, "highest_NQR_line_MHz": 0.179}, "H4": {"Vzz_1e21_V_per_m2": 2.59, "asymmetry": 0.04, "isotope": "2H", "quadrupole_coupling_size_MHz": 0.179, "highest_NQR_line_MHz": 0.136}, "H5": {"Vzz_1e21_V_per_m2": 2.72, "asymmetry": 0.05, "isotope": "2H", "quadrupole_coupling_size_MHz": 0.188, "highest_NQR_line_MHz": 0.143}, "H6": {"Vzz_1e21_V_per_m2": 2.72, "asymmetry": 0.05, "isotope": "2H", "quadrupole_coupling_size_MHz": 0.188, "highest_NQR_line_MHz": 0.143}, "H7": {"Vzz_1e21_V_per_m2": 2.71, "asymmetry": 0.06, "isotope": "2H", "quadrupole_coupling_size_MHz": 0.187, "highest_NQR_line_MHz": 0.143}, "H8": {"Vzz_1e21_V_per_m2": 3.39, "asymmetry": 0.1, "isotope": "2H", "quadrupole_coupling_size_MHz": 0.235, "highest_NQR_line_MHz": 0.182}, "H9": {"Vzz_1e21_V_per_m2": 3.42, "asymmetry": 0.12, "isotope": "2H", "quadrupole_coupling_size_MHz": 0.237, "highest_NQR_line_MHz": 0.185}, "H10": {"Vzz_1e21_V_per_m2": 2.74, "asymmetry": 0.04, "isotope": "2H", "quadrupole_coupling_size_MHz": 0.189, "highest_NQR_line_MHz": 0.144}, "H11": {"Vzz_1e21_V_per_m2": 2.69, "asymmetry": 0.07, "isotope": "2H", "quadrupole_coupling_size_MHz": 0.186, "highest_NQR_line_MHz": 0.143}, "H12": {"Vzz_1e21_V_per_m2": 2.66, "asymmetry": 0.04, "isotope": "2H", "quadrupole_coupling_size_MHz": 0.184, "highest_NQR_line_MHz": 0.14}, "H13": {"Vzz_1e21_V_per_m2": 3.28, "asymmetry": 0.13, "isotope": "2H", "quadrupole_coupling_size_MHz": 0.227, "highest_NQR_line_MHz": 0.178}, "Ni": {"Vzz_1e21_V_per_m2": 1.35, "asymmetry": 0.59, "isotope": "61Ni", "quadrupole_coupling_size_MHz": 5.29, "highest_NQR_line_MHz": 2.79}, "V1": {"Vzz_1e21_V_per_m2": 3.13, "asymmetry": 0.68, "Vzz_axis": "at 85° to its shortest bond (to O)", "isotope": "51V", "quadrupole_coupling_size_MHz": 3.94, "highest_NQR_line_MHz": 0.802}, "V2": {"Vzz_1e21_V_per_m2": -3.67, "asymmetry": 0.18, "Vzz_axis": "at 30° to its shortest bond (to O)", "isotope": "51V", "quadrupole_coupling_size_MHz": 4.62, "highest_NQR_line_MHz": 0.987}, "C1": {"Vzz_1e21_V_per_m2": 2.75, "asymmetry": 0.36}, "C2": {"Vzz_1e21_V_per_m2": 2.69, "asymmetry": 0.26}, "C3": {"Vzz_1e21_V_per_m2": 2.54, "asymmetry": 0.26}, "C4": {"Vzz_1e21_V_per_m2": 2.54, "asymmetry": 0.29}, "O1": {"Vzz_1e21_V_per_m2": 2.12, "asymmetry": 0.3, "isotope": "17O", "quadrupole_coupling_size_MHz": 1.31, "highest_NQR_line_MHz": 0.388}, "O2": {"Vzz_1e21_V_per_m2": -4.22, "asymmetry": 0.63, "isotope": "17O", "quadrupole_coupling_size_MHz": 2.61, "highest_NQR_line_MHz": 0.734}, "O3": {"Vzz_1e21_V_per_m2": 2.98, "asymmetry": 0.76, "isotope": "17O", "quadrupole_coupling_size_MHz": 1.84, "highest_NQR_line_MHz": 0.508}, "O4": {"Vzz_1e21_V_per_m2": -1.44, "asymmetry": 0.9, "isotope": "17O", "quadrupole_coupling_size_MHz": 0.893, "highest_NQR_line_MHz": 0.24}, "O5": {"Vzz_1e21_V_per_m2": -2.52, "asymmetry": 0.84, "isotope": "17O", "quadrupole_coupling_size_MHz": 1.56, "highest_NQR_line_MHz": 0.423}, "O6": {"Vzz_1e21_V_per_m2": 3.93, "asymmetry": 0.75, "isotope": "17O", "quadrupole_coupling_size_MHz": 2.43, "highest_NQR_line_MHz": 0.672}}}, "ground_state": {"method": "r²SCAN+rVV10", "program": "our DFT code", "energy_above_hull_meV_per_atom": 78, "magnetic_order": "ferromagnetic", "kind_of_order_is_decided_in_this_method": false}, "notes_on_the_results": {"notes": ["By Löwdin's projections, V1's d orbitals hold 3.28 electrons, and dxy + dx²−y² − (dxz + dyz)/2 − dz² is +0.17, with z along the axis of Vzz; V2's d orbitals hold 3.31 electrons, and dxy + dx²−y² − (dxz + dyz)/2 − dz² is −0.20, with z along the axis of Vzz. These counts move charge from anions to cations, so they compare only between sites with like neighbours, and to about 0.03 electron. A positive imbalance makes Vzz more positive, but uneven p orbitals, which aren't counted, often outweigh it.", "Where the asymmetry is near 1, Vzz's sign and axis say little.", "The remaining notes are on the crystal's structure and ground state.", "The magnetic order is undecided, since the lowest states are too close to rank with confidence."]}, "run_times": {"this_property": ["Our DFT code, r²SCAN+rVV10 single point with electric field gradients (58 atoms, 80 k-points, spin-polarised): 1.7 min on 16 vCPUs (AMD EPYC).", "Our DFT code, r²SCAN+rVV10 single point (58 atoms, 80 k-points, spin-polarised): 2.1 min on 16 vCPUs (AMD EPYC).", "Together these used 61 vCPU-minutes."]}}